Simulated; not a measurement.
{"material": "amorphous AlTaO₄ on monolayer MoS₂", "family": "amorphous insulators on monolayer channels", "design": {"channel": "MoS2", "host": "Ta", "guest": "Al", "share": 0.5, "nitrogen": 0}, "what": "one periodic stack of amorphous AlTaO₄ and monolayer MoS₂, with two interfaces", "formula": "Al20Mo12Ta20H8O84S24", "method": "A stack is periodic, with one perfect trigonal prismatic sheet of 12 formula units between the two faces of a film of the insulator. The film was melted and quenched alone by the learned potential PET-MAD, with every mass set to 25 u, and four hydrogens on each face, which extra anions balance (two H₂O in an oxide). Restraints kept it within 21 Å, the anions apart, and each hydrogen on an anion near its face. That potential, with D3's dispersion, laid the sheet on the film and set the stack's height. Then r²SCAN+rVV10 relaxed its atoms for up to about eight steps at Γ, and r²SCAN at one other k-point lined up the sheet and the film's middle by the potentials at their atoms. The insulator's edges are medians over 6 cells of the glass alone, which PET-MAD quenched and r²SCAN relaxed. They are from PBE0 with 1/ε∞ of exact exchange, in one snapshot of PET-MAD's zero-point and 300 K vibrations. The sheet is cut from the 2H crystal, as r²SCAN+rVV10 relaxes that. Its edges are the free sheet's in HSE06, each moved as spin–orbit coupling moves r²SCAN's. The code is our DFT code, but for the crystal, the spin–orbit shifts and the glass's ε∞, which are VASP's.", "check_against_measurements": {"summary": "This method failed its check, against 20 barriers for holes by photoemission on MoS₂ and WS₂ of one or more layers. A change of insulator was 1.31 eV off (root mean square), where 0.5 was allowed and predicting no change gives 1.28. The values were 1.0 eV off, and the worst, one each of TiO₂ and ZnO, 2.5 eV. Three changes of channel on silica were 0.95 eV off, against 0.57. Six conduction edges by internal photoemission were from 0.4 eV too low to 1.4 eV too high. These figures are from before hydrogen was tethered to the anions in the melt. The channel's gap, which the barrier for electrons subtracts, is unchecked, as are the density, the permittivity and the bonds.", "properties": {}}, "caveats": ["The barriers rest on the dipoles of the film's faces, which the potential and the assumed amount of hydrogen set, and the standard errors leave that out. The potential feels no long-range field, and nothing keeps a film unpolarised. So a stack's barriers are for the film's middle, between faces whose own can differ by 2 eV. An insulator that is grown on a sheet may meet it quite differently, and its screening of the sheet's gap isn't included.", "A stack has a gap if r²SCAN gives it over 0.3 eV at its one k-point. The others are averaged in, and the mean is unsound if they are the majority.", "By our own rule, a cell is partly crystallised if its cations' strongest Bragg peak is over half a perfect crystal's. Glassy ones have 0.15 to 0.4 of it, and some lie between.", "The hybrid's gaps of these glasses can miss those of real films by about 2 eV either way. Silica's is 9.9 eV against a measured 8.9 (Afanas'ev and Stesmans, 2000).", "The quick quench leaves defects in some films, such as molecules of water, or silicon with under four anions."], "against_photoemission": "This very pair wasn't compared. In the check's Al₂O₃ on monolayer MoS₂, the insulator's conduction edge over the channel's valence edge is 0.31 eV above one group's measured value, and the barrier for holes is 0.61 eV below one group's measured value. In the check's Al₂O₃ on multilayer MoS₂, the barrier for holes is within 0.1 eV of the median of 2 series of measurements (whose values span 0.0 eV). In the check's Al₀.₅₇Hf₀.₄₃O₁.₇₂ on multilayer MoS₂, the barrier for holes is 0.18 eV below one group's measured value. In the check's Al₀.₇₁Hf₀.₂₉O₁.₆₅ on multilayer MoS₂, the barrier for holes is 0.25 eV below one group's measured value. This design may miss by another amount.", "this_stack": {"electron_barrier_ev": 1.808, "hole_barrier_ev": 2.465, "r2scan_gap_at_one_k_point_ev": 2.13}, "mean_of_all_stacks": {"electron_barrier_ev": 1.552, "hole_barrier_ev": 2.721, "percent_with_a_gap": 100.0}, "partly_crystallised": false, "strongest_bragg_peak_of_the_cations": 0.232, "closest_pair_across_without_hydrogen": {"atoms": "S–O", "angstrom": 2.99}, "hydrogens_on_no_anion": 0, "oxygens_with_two_or_more_hydrogens": 0, "quench_ps": 14.4, "structure_from_learned_potential": {"lattice_angstrom": [[11.0, 0.0, 0.0], [-5.5, 9.526, 0.0], [0.0, 0.0, 26.853]], "sites_fractional": [["Mo", 0.1346, 0.665, 0.0658], ["S", 0.8014, 0.3309, 0.0075], ["S", 0.8021, 0.3315, 0.1232], ["Mo", 0.3014, 0.9969, 0.0659], ["S", 0.9677, 0.6652, 0.0082], ["S", 0.9675, 0.6643, 0.1237], ["Mo", 0.1366, 0.1645, 0.0654], ["S", 0.8024, 0.8313, 0.0079], ["S", 0.8019, 0.8309, 0.1237], ["Mo", 0.303, 0.4973, 0.0654], ["S", 0.9692, 0.1643, 0.0078], ["S", 0.9698, 0.1655, 0.1234], ["Mo", 0.4686, 0.8301, 0.0664], ["S", 0.1356, 0.4985, 0.0079], ["S", 0.1344, 0.4978, 0.1225], ["Mo", 0.4691, 0.3315, 0.0651], ["S", 0.1351, 0.9969, 0.0078], ["S", 0.1353, 0.9979, 0.1237], ["Mo", 0.6356, 0.6642, 0.0656], ["S", 0.3025, 0.3313, 0.0071], ["S", 0.3037, 0.3305, 0.1228], ["Mo", 0.8019, 0.9972, 0.0659], ["S", 0.4695, 0.6651, 0.0079], ["S", 0.4689, 0.6634, 0.1238], ["Mo", 0.6348, 0.1636, 0.0657], ["S", 0.3027, 0.8302, 0.0082], ["S", 0.3015, 0.8309, 0.1239], ["Mo", 0.8012, 0.4978, 0.0655], ["S", 0.4673, 0.1636, 0.008], ["S", 0.4686, 0.1652, 0.1234], ["Mo", 0.9682, 0.8309, 0.0659], ["S", 0.6357, 0.4984, 0.0074], ["S", 0.6351, 0.4975, 0.1233], ["Mo", 0.9681, 0.3306, 0.0652], ["S", 0.6337, 0.9956, 0.0086], ["S", 0.6356, 0.998, 0.124], ["Ta", 0.823, 0.1482, 0.5739], ["Ta", 0.0493, 0.7167, 0.6389], ["Ta", 0.219, 0.4693, 0.8442], ["Ta", 0.6598, 0.8233, 0.6567], ["O", 0.7244, 0.9982, 0.3553], ["O", 0.212, 0.6615, 0.3904], ["O", 0.0449, 0.6169, 0.902], ["O", 0.4258, 0.1915, 0.2995], ["Al", 0.2707, 0.0508, 0.5993], ["Al", 0.9612, 0.226, 0.7054], ["Al", 0.9148, 0.4067, 0.7799], ["O", 0.7824, 0.2473, 0.6202], ["O", 0.3895, 0.2073, 0.8508], ["Al", 0.8321, 0.9416, 0.7697], ["O", 0.7772, 0.7772, 0.3136], ["O", 0.605, 0.5544, 0.4641], ["O", 0.0901, 0.4754, 0.4744], ["Ta", 0.46, 0.2631, 0.6828], ["Ta", 0.1874, 0.199, 0.7464], ["O", 0.1025, 0.8975, 0.6045], ["O", 0.2382, 0.183, 0.3664], ["O", 0.7001, 0.4918, 0.5706], ["O", 0.8286, 0.7125, 0.8695], ["Ta", 0.8995, 0.3821, 0.4621], ["O", 0.9987, 0.2107, 0.3529], ["O", 0.3041, 0.6749, 0.8544], ["O", 0.4365, 0.8957, 0.4532], ["O", 0.4085, 0.1081, 0.6415], ["O", 0.7838, 0.0932, 0.9114], ["O", 0.1045, 0.0093, 0.5015], ["Ta", 0.1135, 0.1831, 0.5138], ["O", 0.8619, 0.5332, 0.7792], ["O", 0.9715, 0.1123, 0.7501], ["O", 0.4008, 0.2796, 0.7508], ["O", 0.5112, 0.0185, 0.8268], ["Ta", 0.8224, 0.1946, 0.3607], ["O", 0.9435, 0.3648, 0.2971], ["Ta", 0.0701, 0.548, 0.3331], ["O", 0.7927, 0.8316, 0.4259], ["O", 0.6933, 0.2573, 0.339], ["O", 0.1941, 0.9916, 0.2605], ["O", 0.3794, 0.7579, 0.5614], ["O", 0.8516, 0.289, 0.5228], ["O", 0.0498, 0.2645, 0.5645], ["Al", 0.6066, 0.6268, 0.2987], ["O", 0.9567, 0.425, 0.3878], ["O", 0.5059, 0.5838, 0.5693], ["O", 0.4072, 0.4883, 0.8622], ["O", 0.2499, 0.4708, 0.6161], ["Ta", 0.5817, 0.3393, 0.3264], ["O", 0.2327, 0.1787, 0.6764], ["O", 0.7156, 0.6933, 0.643], ["Al", 0.1403, 0.2499, 0.39], ["O", 0.6414, 0.4426, 0.8494], ["O", 0.3089, 0.3505, 0.5035], ["O", 0.5194, 0.3909, 0.3822], ["O", 0.3171, 0.9521, 0.367], ["O", 0.5907, 0.1542, 0.9021], ["Al", 0.7174, 0.8362, 0.3676], ["O", 0.0109, 0.672, 0.5584], ["O", 0.0734, 0.2108, 0.4502], ["O", 0.8954, 0.539, 0.6494], ["O", 0.2217, 0.576, 0.2943], ["O", 0.0559, 0.7943, 0.7006], ["O", 0.1168, 0.3941, 0.8972], ["O", 0.9608, 0.1704, 0.644], ["Ta", 0.2331, 0.035, 0.3304], ["Ta", 0.191, 0.7535, 0.8626], ["Al", 0.2876, 0.8385, 0.4154], ["O", 0.3037, 0.9715, 0.5456], ["O", 0.8039, 0.2627, 0.817], ["O", 0.6437, 0.32, 0.6958], ["O", 0.1581, 0.8024, 0.4621], ["Al", 0.0514, 0.8444, 0.7607], ["Ta", 0.4597, 0.536, 0.5034], ["O", 0.7256, 0.9062, 0.7177], ["Al", 0.4335, 0.4876, 0.3709], ["O", 0.5134, 0.6686, 0.2507], ["O", 0.8754, 0.8054, 0.7764], ["O", 0.2362, 0.407, 0.2191], ["Ta", 0.6992, 0.0938, 0.8483], ["O", 0.8645, 0.7476, 0.5022], ["O", 0.7284, 0.9611, 0.6089], ["Al", 0.3267, 0.656, 0.616], ["O", 0.0865, 0.4686, 0.7987], ["Al", 0.8383, 0.5869, 0.5334], ["O", 0.1995, 0.6916, 0.64], ["Al", 0.8098, 0.8789, 0.4904], ["O", 0.4773, 0.408, 0.6447], ["Al", 0.8027, 0.3655, 0.6673], ["Al", 0.231, 0.5499, 0.4338], ["O", 0.6377, 0.0487, 0.5393], ["Ta", 0.4586, 0.3846, 0.8221], ["Al", 0.6086, 0.5412, 0.6079], ["Al", 0.7812, 0.6524, 0.4403], ["O", 0.5887, 0.553, 0.7775], ["O", 0.8315, 0.5083, 0.4745], ["O", 0.792, 0.1989, 0.4291], ["Ta", 0.1226, 0.8548, 0.5223], ["O", 0.2345, 0.322, 0.8024], ["O", 0.8333, 0.6255, 0.3843], ["O", 0.0053, 0.6578, 0.3082], ["O", 0.1474, 0.3306, 0.7033], ["O", 0.3785, 0.6305, 0.4722], ["O", 0.0486, 0.9056, 0.346], ["O", 0.5566, 0.6698, 0.3625], ["O", 0.4678, 0.7292, 0.6577], ["O", 0.1185, 0.7764, 0.8046], ["O", 0.1499, 0.0256, 0.7683], ["O", 0.8955, 0.0414, 0.5223], ["O", 0.6653, 0.5032, 0.2877], ["O", 0.6305, 0.8066, 0.5054], ["Al", 0.331, 0.5246, 0.2649], ["Ta", 0.1629, 0.2825, 0.6289], ["Ta", 0.7596, 0.605, 0.8092], ["O", 0.4148, 0.4682, 0.306], ["O", 0.2849, 0.9282, 0.8922], ["Al", 0.9099, 0.7367, 0.3346], ["O", 0.2667, 0.4359, 0.3973], ["O", 0.8892, 0.3309, 0.7181], ["O", 0.2235, 0.1819, 0.5824], ["O", 0.7524, 0.9745, 0.8189], ["Ta", 0.5063, 0.8747, 0.5138], ["Al", 0.4306, 0.0815, 0.8683], ["H", 0.1795, 0.4247, 0.1971], ["H", 0.5493, 0.7328, 0.2232], ["H", 0.9932, 0.3373, 0.2742], ["H", 0.2666, 0.0494, 0.2376], ["H", 0.8555, 0.0683, 0.9111], ["H", 0.8002, 0.6655, 0.9013], ["H", 0.6294, 0.211, 0.9314], ["H", 0.0401, 0.5276, 0.9098]]}, "structure_after_r2scan": {"lattice_angstrom": [[11.0, 0.0, 0.0], [-5.5, 9.526, 0.0], [0.0, 0.0, 26.853]], "sites_fractional": [["Mo", 0.0706, 0.602, 0.069], ["S", 0.7382, 0.2694, 0.0114], ["S", 0.7371, 0.2678, 0.1272], ["Mo", 0.2373, 0.9346, 0.0686], ["S", 0.903, 0.6014, 0.0112], ["S", 0.9042, 0.6022, 0.1274], ["Mo", 0.0716, 0.1014, 0.0687], ["S", 0.738, 0.7687, 0.0105], ["S", 0.7368, 0.7682, 0.1269], ["Mo", 0.2376, 0.4346, 0.0683], ["S", 0.9056, 0.1019, 0.0112], ["S", 0.9049, 0.1014, 0.1271], ["Mo", 0.4041, 0.7684, 0.0683], ["S", 0.07, 0.4353, 0.0108], ["S", 0.0711, 0.435, 0.1267], ["Mo", 0.4043, 0.2685, 0.0684], ["S", 0.0705, 0.9342, 0.0104], ["S", 0.0714, 0.9351, 0.127], ["Mo", 0.5707, 0.6017, 0.0684], ["S", 0.2376, 0.2681, 0.01], ["S", 0.2379, 0.2676, 0.1263], ["Mo", 0.7376, 0.9352, 0.0687], ["S", 0.404, 0.6014, 0.01], ["S", 0.4041, 0.602, 0.1262], ["Mo", 0.5706, 0.1013, 0.0689], ["S", 0.2368, 0.7677, 0.0104], ["S", 0.238, 0.7687, 0.1268], ["Mo", 0.7371, 0.4354, 0.0694], ["S", 0.404, 0.1014, 0.0105], ["S", 0.4037, 0.1017, 0.1268], ["Mo", 0.9042, 0.7685, 0.0691], ["S", 0.5715, 0.4352, 0.0104], ["S", 0.5698, 0.4352, 0.1271], ["Mo", 0.9044, 0.268, 0.069], ["S", 0.5712, 0.9354, 0.0103], ["S", 0.5704, 0.9343, 0.1268], ["Ta", 0.8401, 0.164, 0.5717], ["Ta", 0.064, 0.732, 0.6386], ["Ta", 0.2276, 0.4832, 0.8435], ["Ta", 0.6786, 0.8395, 0.6547], ["O", 0.7577, 0.022, 0.3521], ["O", 0.2353, 0.6798, 0.3902], ["O", 0.0464, 0.6367, 0.9059], ["O", 0.4468, 0.2088, 0.2981], ["Al", 0.2845, 0.0653, 0.5982], ["Al", 0.9727, 0.236, 0.7041], ["Al", 0.9256, 0.4185, 0.778], ["O", 0.8006, 0.2641, 0.618], ["O", 0.4017, 0.2248, 0.8494], ["Al", 0.8439, 0.9579, 0.7691], ["O", 0.803, 0.7972, 0.3114], ["O", 0.6227, 0.5733, 0.4612], ["O", 0.1101, 0.492, 0.4728], ["Ta", 0.4758, 0.2776, 0.6818], ["Ta", 0.2019, 0.2147, 0.7451], ["O", 0.1162, 0.9118, 0.6038], ["O", 0.2648, 0.2026, 0.3679], ["O", 0.7161, 0.5062, 0.5683], ["O", 0.8478, 0.7268, 0.8673], ["Ta", 0.9198, 0.4006, 0.4601], ["O", 0.0324, 0.2434, 0.3518], ["O", 0.3034, 0.6866, 0.8566], ["O", 0.4539, 0.9124, 0.4528], ["O", 0.4221, 0.1228, 0.6403], ["O", 0.7871, 0.1078, 0.9116], ["O", 0.1209, 0.0249, 0.5001], ["Ta", 0.1319, 0.1997, 0.5133], ["O", 0.8715, 0.5438, 0.7765], ["O", 0.9861, 0.1273, 0.7499], ["O", 0.4156, 0.2963, 0.7495], ["O", 0.5202, 0.0356, 0.8255], ["Ta", 0.8512, 0.2188, 0.3578], ["O", 0.9673, 0.3864, 0.295], ["Ta", 0.0943, 0.5695, 0.3321], ["O", 0.816, 0.8515, 0.4249], ["O", 0.7181, 0.2773, 0.3366], ["O", 0.2099, 0.0133, 0.26], ["O", 0.3991, 0.7765, 0.5619], ["O", 0.8708, 0.3058, 0.5205], ["O", 0.0682, 0.2842, 0.5634], ["Al", 0.6322, 0.6454, 0.2973], ["O", 0.9794, 0.4479, 0.3862], ["O", 0.5265, 0.6013, 0.5685], ["O", 0.4178, 0.5063, 0.8606], ["O", 0.2683, 0.4886, 0.6161], ["Ta", 0.6048, 0.3575, 0.3238], ["O", 0.2496, 0.1966, 0.6751], ["O", 0.737, 0.7109, 0.6415], ["Al", 0.1689, 0.2732, 0.3901], ["O", 0.6537, 0.4615, 0.8483], ["O", 0.3287, 0.3689, 0.5035], ["O", 0.5487, 0.4091, 0.381], ["O", 0.3365, 0.9678, 0.3655], ["O", 0.5992, 0.1714, 0.9011], ["Al", 0.7457, 0.858, 0.3657], ["O", 0.0276, 0.6863, 0.5576], ["O", 0.0961, 0.2299, 0.4494], ["O", 0.9104, 0.5533, 0.6486], ["O", 0.2465, 0.5929, 0.2949], ["O", 0.0707, 0.8079, 0.7007], ["O", 0.1215, 0.4006, 0.8949], ["O", 0.9761, 0.1823, 0.6425], ["Ta", 0.2558, 0.0558, 0.3299], ["Ta", 0.1938, 0.7681, 0.8653], ["Al", 0.3064, 0.856, 0.4146], ["O", 0.318, 0.9871, 0.5445], ["O", 0.8143, 0.2765, 0.8156], ["O", 0.6587, 0.331, 0.6945], ["O", 0.1752, 0.8197, 0.4605], ["Al", 0.0644, 0.8595, 0.7607], ["Ta", 0.4803, 0.5535, 0.5028], ["O", 0.7444, 0.9255, 0.7153], ["Al", 0.4646, 0.5089, 0.3717], ["O", 0.534, 0.6838, 0.2504], ["O", 0.8885, 0.8224, 0.7752], ["O", 0.2545, 0.4163, 0.2224], ["Ta", 0.7073, 0.1085, 0.8473], ["O", 0.8836, 0.7644, 0.5016], ["O", 0.7454, 0.9758, 0.6064], ["Al", 0.3435, 0.6737, 0.6162], ["O", 0.0976, 0.4803, 0.7962], ["Al", 0.8563, 0.6015, 0.5319], ["O", 0.2157, 0.7091, 0.6399], ["Al", 0.8301, 0.8967, 0.4893], ["O", 0.4983, 0.4248, 0.6439], ["Al", 0.8177, 0.3792, 0.6657], ["Al", 0.2543, 0.5691, 0.4338], ["O", 0.6556, 0.0648, 0.5373], ["Ta", 0.4706, 0.4027, 0.8209], ["Al", 0.6286, 0.5578, 0.6069], ["Al", 0.802, 0.6693, 0.4389], ["O", 0.6011, 0.5679, 0.7757], ["O", 0.8507, 0.5275, 0.4722], ["O", 0.8184, 0.2191, 0.4264], ["Ta", 0.1375, 0.8692, 0.5209], ["O", 0.2491, 0.3394, 0.8005], ["O", 0.8576, 0.6474, 0.3827], ["O", 0.034, 0.6829, 0.3069], ["O", 0.1586, 0.3433, 0.7019], ["O", 0.398, 0.6511, 0.4741], ["O", 0.0707, 0.9286, 0.3463], ["O", 0.5854, 0.6906, 0.3615], ["O", 0.4868, 0.7451, 0.6568], ["O", 0.1244, 0.7881, 0.8058], ["O", 0.1655, 0.0411, 0.7665], ["O", 0.9146, 0.0594, 0.5218], ["O", 0.6896, 0.5217, 0.2851], ["O", 0.6505, 0.8233, 0.5044], ["Al", 0.3546, 0.5394, 0.2657], ["Ta", 0.1781, 0.2993, 0.6281], ["Ta", 0.7733, 0.6197, 0.8068], ["O", 0.4415, 0.4857, 0.3067], ["O", 0.2949, 0.9446, 0.8931], ["Al", 0.9361, 0.759, 0.3333], ["O", 0.2982, 0.4582, 0.3988], ["O", 0.9016, 0.3419, 0.7164], ["O", 0.2377, 0.1963, 0.5813], ["O", 0.7608, 0.9887, 0.8177], ["Ta", 0.5237, 0.8885, 0.5129], ["Al", 0.4391, 0.0965, 0.8679], ["H", 0.1918, 0.4278, 0.2007], ["H", 0.5671, 0.7601, 0.2271], ["H", 0.0228, 0.3604, 0.2743], ["H", 0.2815, 0.0753, 0.2371], ["H", 0.8722, 0.103, 0.9112], ["H", 0.8206, 0.6785, 0.8988], ["H", 0.6406, 0.2149, 0.9324], ["H", 0.0364, 0.5453, 0.9128]]}, "definitions": "The barrier for holes is the channel's valence edge less the insulator's, and that for electrons is the insulator's conduction edge less the channel's. By our own rule, the glass's valence edge passes over one filled level for every 20 anions, which in oxides usually puts it 0.2 to 0.7 eV under the highest, and with nitrogen can put it further. Its conduction edge passes over up to as many empty levels that are spread over fewer than ten atoms.", "run_times": ["r²SCAN and HSE06 on the channel in our DFT code, 2 runs (3 to 12 atoms): 8 to 30 s each on 16 vCPUs (AMD EPYC, Intel Xeon).", "melt, quench and vibrations of the glass with PET-MAD, 6 runs (108 atoms): 1,697 to 1,790 s each on 4 vCPUs (AMD EPYC).", "r²SCAN relaxation of the glass in our DFT code, 6 runs (108 atoms): 125 to 575 s each on 16 vCPUs (AMD EPYC).", "levels of the glass in our DFT code, once with HSE06 and twice with dielectric-dependent PBE0, 6 runs (108 atoms): 189 to 618 s each on 16 vCPUs (AMD EPYC, Intel Xeon).", "melt and quench of the film with PET-MAD, 16 runs (132 atoms): 754 to 1,590 s each on 4 vCPUs (Intel Xeon).", "relaxation of the sheet on the film with PET-MAD and D3, 16 runs (168 atoms): 228 to 507 s each on 4 vCPUs (AMD EPYC, Intel Xeon).", "r²SCAN+rVV10 relaxation of the stack in our DFT code, 16 runs (168 atoms): 55 to 116 s each on 16 vCPUs (AMD EPYC, Intel Xeon)."]}